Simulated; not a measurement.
{"subject": "A step of wet etching: the Sc–O bond of Sc(OH)₂(H₂O)–OSi(OH)₃, attacked in water by HF with H₃O⁺, with 3 further water molecules", "context": "The cluster is a free molecule that stands for one site of a silicate of Sc, with no lattice to hold it. A metal starts with at most four neighbours here, fewer than it has in many solids, and so may react far more easily than its film. Its levels include its uptake of water, which is taken to be fast, so they aren't like for like with a nonmetal's. It can take up only the case's own few waters, which it shares with any second metal, so it may still have too few. The etchant is met in acidified HF. Clusters and etchants are crossed systematically, so this needn't be a workable etch, and one step's rate isn't a film's etch rate.", "cluster_smiles": "O[Si](O)(O)[O:2][Sc:1]([OH])([OH])<-[OH2]", "etchant_smiles": "[FH:3].[OH3+]", "numbered_atoms": "1 is the centre, 2 leaves it, and 3 or an atom like it attacks. Protons on N, O, S and halogens are free to move, so the names are of the starting forms.", "total_charge": 1, "method": {"search": "A learned potential (OrbMol-v2), with a correction for the solvent that we fitted to DFT, searched at random for the complexes, intermediates and saddles, with protons passing directly or by way of the other molecules. It kept only paths on which the named etchant breaks the named bond, though a water may bind the centre too, and which leave the cluster's other bonds whole. So an attack by another of the molecules, on another bond or on a capping group may be faster. It also left out structures with a further bridge to a metal, which can be much lower. Most of that search ran on a quicker network that we taught to copy the potential, which then refined the lowest. A second search tried more of the waters on each metal, and other ways of sharing them and their protons, at the minima and saddles of the likelier paths, and a third did so again at those that then seemed to decide the barrier. DFT converged those that seemed clearly lower, and ωB97M-V chose among them. B3LYP-D4 binds each of a metal's ligands about 10 kJ/mol more weakly than ωB97M-V. That, and its liking for H₃O⁺, were then allowed for in choosing those forms, the paths and the side wells. All structures are closed shells, so no path by way of radicals, or of the solid's own electrons and holes, was searched.", "structures_and_vibrations": "B3LYP-D4 in PySCF, in a C-PCM continuum of water with SMD's radii (but at least 2 Å for metals), then converged the lowest candidates, followed each saddle downhill to both its ends by relaxations in short steps, and gave the vibrations, by differences of its forces. Its basis is def2-SVP on H to F, and def2-TZVP on heavier atoms without the main groups' f functions, with diffuse functions on N, chalcogens and halogens. Every structure, vibration and energy here is from DFT or beyond. ", "energies": "Final energies are single points by PySCF, in the def2-TZVPD basis with density fitting, in SMD's continuum of water at 25 °C, with SMD18's radii for Br and I and at least 2 Å for each metal. Elements past Kr have def2's scalar-relativistic core potentials, and there is no other relativity, no spin–orbit coupling and no counterpoise correction. The second continuum is C-PCM, with 1.2 times the van der Waals radii (1.32 Å for H, and at least 2.4 Å for metals) and no surface tensions. The values in a vacuum are on the same structures. There most ions with two or more negative charges don't bind their last electrons, which only the basis holds in. CCSD(T) is a composite estimate of its basis limit in a vacuum, with ωB97M-V's solvation energy added: Hartree–Fock in quadruple zeta, MP2's correlation extrapolated from triple and quadruple zeta (both by PySCF), and Psi4's DLPNO-CCSD(T) less its local MP2 in triple zeta, with its normal cut-offs, but for a tight one on pairs and looser ones on triples. The bases are jun-cc-pV(n+d)Z for H, B to F and Al to Cl, cc-pwCVnZ for the d block, and aug-cc-pwCVnZ less its highest diffuse shell for the heavier p block, with core potentials from Cu on. The d block's outer cores and the heavier p block's d shells are correlated, and other cores are frozen. On 14 small reactions of ours, the local approximation was 0.014 eV (0.6% of their mean size) from canonical CCSD(T) on average, and at most 0.04 eV (3%), and bound every complex a little too weakly.", "charges_and_bond_orders": "Charges, Wiberg's bond orders (both in intrinsic atomic orbitals) and frontier levels are ωB97M-V's in SMD. Atoms are numbered by their lines in that point's own structure, and angles are in degrees.", "free_energies": "A free energy adds to each method's energy the zero-point and thermal terms of a rigid rotor and harmonic oscillator, with Grimme's free-rotor entropy for soft modes, at 1 mol/L. Each state is the lowest arrangement that was found for it, with no symmetry number or entropy of conformers, so values are for one bond. Changes of conformer and of hydrogen bonds, the moves of protons away from an intermediate's centre or within the reactants' and products' complexes, and a metal's uptake of water are all taken to be fast.", "barriers_and_rates": "The barrier is the largest rise in free energy along the path, from the separate reactants, their complex, or any intermediate that is reached before that rise's top. B3LYP-D4, with estimated thermal terms, judges which minima off the path are so reached. But where such a minimum seemed deep enough to raise the barrier, and its way in lay within about 30 kJ/mol of that top, ωB97M-V at 25 °C settles it for all methods. Every method's barrier is along the path that is lowest by ωB97M-V, which needn't be its own lowest. Rates are Eyring's, with no tunnelling or recrossing. The continuum is that of pure water at 25 °C at every temperature, which is a rough stand-in for a hot or concentrated bath, and its own entropy is counted in the energy. Bringing molecules together costs a gas's entropy here, so a barrier from the separate reactants probably grows too fast with temperature, by roughly 15 kJ/mol in 100 K, and these rates give no reliable activation energy."}, "known_errors": "These calculations missed their check against measurements, in every method. On 31 measured rates of molecules in water, ωB97M-V's barriers are 13 kJ/mol (17%) off on average, which is over a hundredfold in rate. It orders 49 of 53 clearly different pairs of molecules' rates rightly, but its differences are about as far off as the measured ones are large. Against 19 etch rates of Si, Ge and their compounds, each taken as one site's barrier, it's 27 kJ/mol (30%) off, and orders only 16 of 21 clear pairs rightly, so it doesn't predict selectivities. Its 22 activation energies are 30 kJ/mol (51%) too low on average. No molecule tested an oxidation, fluoride's attack on Si, or any bond of Si or Ge but Si–O, and nothing tested HfO₂, ZrO₂, a low-k film or any III–V compound but AlN. For metals, ωB97M-V's barriers are 15 kJ/mol (29%) too low on average for eight exchanges on dissolved Al and Ga. Against nine etch rates of metals' oxides they are 44 (54%) too low, and order only 8 of 14 clear pairs rightly. In our own tests, three new searches in place of the one, with an earlier and less thorough way of following them up, moved 102 barriers by 4 kJ/mol (6%) on average, 13 of them by over 10, and by at most 26. Converging and vibrating the structures again in a triple-zeta basis on every atom moved 21 smaller cases' barriers by 1.2 kJ/mol (1.4%) on average, and by at most 4. The forces leave out the grid's response. Adding it, on a finer grid, moved 34 structures' free energies by 0.3 kJ/mol on average (0.4% of a typical barrier), and by at most 3.", "separate_reactants": {"about": "The zero of every level is the cluster alone at 1 mol/L, and the etchant together with its waters at 1 mol/L, each in the continuum. That leaves out the coming together of HF and H₃O⁺ from a dilute bath, whose free energy is +21 kJ/mol by ωB97M-V at 1 mol/L, from three waters round each. Its metal has taken up no more water there, so the other levels include any that it then binds.", "cluster": {"centre": "Sc6", "centre's_charge": 1.48, "centre's_neighbours": [{"atoms": "Sc6–O5", "group": "O(Si), which leaves", "length_ang": 1.986, "bond_order": 0.64, "charge": -1.02, "hydrogen_bonds_accepted": 0}, {"atoms": "Sc6–O7", "group": "OH", "length_ang": 1.944, "bond_order": 0.8, "charge": -0.92, "hydrogen_bonds_accepted": 0, "angle_from_the_leaving_atom": 112}, {"atoms": "Sc6–O8", "group": "OH", "length_ang": 1.941, "bond_order": 0.8, "charge": -0.92, "hydrogen_bonds_accepted": 0, "angle_from_the_leaving_atom": 113}, {"atoms": "Sc6–O9", "group": "OH₂", "length_ang": 2.166, "bond_order": 0.34, "charge": -0.72, "hydrogen_bonds_accepted": 0, "angle_from_the_leaving_atom": 92}], "highest_filled_eV": -10.788, "lowest_empty_eV": 0.459}, "etchant_with_its_waters": {"molecules": "HF + H₃O⁺ + 3 H₂O", "highest_filled_eV": -12.274, "imaginary_modes_counted_as_real_per_cm": ["30i"]}}, "mechanism": "binding first: the metal takes a new group, beside its waters or in place of one, and the bond breaks afterwards", "lowest_path_found": [{"point": "the reactants' complex", "molecules": "ScSiH₁₃O₉²⁺ + F⁻ + 2 H₂O", "free_energy_at_25_C_kJ_per_mol": {"ωB97M-V": -129.4, "PBE0-D3(BJ)": -113.3, "r²SCAN-D4": -118.3, "LC-ωPBE-D3(BJ)": -121.7, "ωB97M-V in C-PCM": -140.7}, "energy_without_thermal_terms_by_ωB97M-V_kJ_per_mol": -214.6, "centre": "Sc6", "centre's_charge": 1.44, "centre's_neighbours": [{"atoms": "Sc6–O5", "group": "O(Si), which leaves", "length_ang": 1.951, "bond_order": 0.75, "charge": -0.97, "hydrogen_bonds_accepted": 0}, {"atoms": "Sc6–O7", "group": "OH₂", "length_ang": 2.142, "bond_order": 0.39, "charge": -0.72, "hydrogen_bonds_accepted": 0, "angle_from_the_leaving_atom": 94}, {"atoms": "Sc6–O8", "group": "OH₂", "length_ang": 2.168, "bond_order": 0.37, "charge": -0.7, "hydrogen_bonds_accepted": 0, "angle_from_the_leaving_atom": 96}, {"atoms": "Sc6–O9", "group": "OH₂", "length_ang": 2.205, "bond_order": 0.33, "charge": -0.71, "hydrogen_bonds_accepted": 0, "angle_from_the_leaving_atom": 174}, {"atoms": "Sc6–O13", "group": "OH₂", "length_ang": 2.151, "bond_order": 0.38, "charge": -0.73, "hydrogen_bonds_accepted": 0, "angle_from_the_leaving_atom": 96}, {"atoms": "Sc6–O14", "group": "OH₂", "length_ang": 2.192, "bond_order": 0.34, "charge": -0.71, "hydrogen_bonds_accepted": 0, "angle_from_the_leaving_atom": 87}]}, {"point": "saddle 1", "what": "Between the two ends of its descents, Sc6–F10 forms.", "unstable_mode_per_cm": "106i", "that_mode_mostly_changes": ["Sc6–F10"], "free_energy_at_25_C_kJ_per_mol": {"ωB97M-V": -103.0, "PBE0-D3(BJ)": -80.2, "r²SCAN-D4": -91.1, "LC-ωPBE-D3(BJ)": -89.9, "ωB97M-V in C-PCM": -111.6}, "energy_without_thermal_terms_by_ωB97M-V_kJ_per_mol": -199.8, "centre": "Sc6", "centre's_charge": 1.46, "centre's_neighbours": [{"atoms": "Sc6–O5", "group": "O(Si), which leaves", "length_ang": 1.948, "bond_order": 0.74, "charge": -0.97, "hydrogen_bonds_accepted": 0}, {"atoms": "Sc6–O7", "group": "OH₂", "length_ang": 2.186, "bond_order": 0.36, "charge": -0.7, "hydrogen_bonds_accepted": 0, "angle_from_the_leaving_atom": 90}, {"atoms": "Sc6–O8", "group": "OH₂", "length_ang": 2.215, "bond_order": 0.32, "charge": -0.72, "hydrogen_bonds_accepted": 0, "angle_from_the_leaving_atom": 90}, {"atoms": "Sc6–O9", "group": "OH₂", "length_ang": 2.192, "bond_order": 0.34, "charge": -0.72, "hydrogen_bonds_accepted": 0, "angle_from_the_leaving_atom": 94}, {"atoms": "Sc6–F10", "group": "F", "length_ang": 2.828, "bond_order": 0.1, "charge": -0.67, "hydrogen_bonds_accepted": 3, "angle_from_the_leaving_atom": 81}, {"atoms": "Sc6–O13", "group": "OH₂", "length_ang": 2.179, "bond_order": 0.36, "charge": -0.68, "hydrogen_bonds_accepted": 0, "angle_from_the_leaving_atom": 104}, {"atoms": "Sc6–O14", "group": "OH₂", "length_ang": 2.198, "bond_order": 0.33, "charge": -0.73, "hydrogen_bonds_accepted": 0, "angle_from_the_leaving_atom": 166}]}, {"point": "intermediate 1", "what": "an intermediate with the bond whole, and a new group other than water on the metal", "molecules": "ScSiH₁₁O₈F⁺ + 3 H₂O", "free_energy_at_25_C_kJ_per_mol": {"ωB97M-V": -157.8, "PBE0-D3(BJ)": -137.3, "r²SCAN-D4": -143.7, "LC-ωPBE-D3(BJ)": -145.4, "ωB97M-V in C-PCM": -179.9}, "energy_without_thermal_terms_by_ωB97M-V_kJ_per_mol": -252.1, "centre": "Sc6", "centre's_charge": 1.42, "centre's_neighbours": [{"atoms": "Sc6–O5", "group": "O(Si), which leaves", "length_ang": 1.971, "bond_order": 0.69, "charge": -0.98, "hydrogen_bonds_accepted": 0}, {"atoms": "Sc6–O7", "group": "OH₂", "length_ang": 2.236, "bond_order": 0.3, "charge": -0.7, "hydrogen_bonds_accepted": 0, "angle_from_the_leaving_atom": 173}, {"atoms": "Sc6–O8", "group": "OH₂", "length_ang": 2.244, "bond_order": 0.28, "charge": -0.75, "hydrogen_bonds_accepted": 0, "angle_from_the_leaving_atom": 94}, {"atoms": "Sc6–O9", "group": "OH₂", "length_ang": 2.201, "bond_order": 0.34, "charge": -0.72, "hydrogen_bonds_accepted": 0, "angle_from_the_leaving_atom": 90}, {"atoms": "Sc6–F10", "group": "F", "length_ang": 1.925, "bond_order": 0.67, "charge": -0.61, "hydrogen_bonds_accepted": 0, "angle_from_the_leaving_atom": 101}, {"atoms": "Sc6–O13", "group": "OH₂", "length_ang": 2.172, "bond_order": 0.36, "charge": -0.71, "hydrogen_bonds_accepted": 0, "angle_from_the_leaving_atom": 91}]}, {"point": "saddle 2", "what": "Between the two ends of its descents, H24 moves from O7 to O11 and H25 moves from O11 to O5.", "unstable_mode_per_cm": "749i", "that_mode_mostly_changes": ["O5–H25", "O11–H25"], "free_energy_at_25_C_kJ_per_mol": {"ωB97M-V": -112.5, "PBE0-D3(BJ)": -102.3, "r²SCAN-D4": -111.3, "LC-ωPBE-D3(BJ)": -108.3, "ωB97M-V in C-PCM": -133.8}, "energy_without_thermal_terms_by_ωB97M-V_kJ_per_mol": -187.1, "centre": "Sc6", "centre's_charge": 1.42, "centre's_neighbours": [{"atoms": "Sc6–O5", "group": "O(Si), which leaves", "length_ang": 2.194, "bond_order": 0.34, "charge": -0.96, "hydrogen_bonds_accepted": 1}, {"atoms": "Sc6–O7", "group": "OH", "length_ang": 2.023, "bond_order": 0.62, "charge": -0.86, "hydrogen_bonds_accepted": 1, "angle_from_the_leaving_atom": 88}, {"atoms": "Sc6–O8", "group": "OH₂", "length_ang": 2.242, "bond_order": 0.29, "charge": -0.72, "hydrogen_bonds_accepted": 0, "angle_from_the_leaving_atom": 86}, {"atoms": "Sc6–O9", "group": "OH₂", "length_ang": 2.181, "bond_order": 0.35, "charge": -0.72, "hydrogen_bonds_accepted": 0, "angle_from_the_leaving_atom": 90}, {"atoms": "Sc6–F10", "group": "F", "length_ang": 1.926, "bond_order": 0.67, "charge": -0.61, "hydrogen_bonds_accepted": 0, "angle_from_the_leaving_atom": 171}, {"atoms": "Sc6–O13", "group": "OH₂", "length_ang": 2.179, "bond_order": 0.36, "charge": -0.71, "hydrogen_bonds_accepted": 0, "angle_from_the_leaving_atom": 86}], "other_changing_bonds": [{"atoms": "O5–H25", "length_ang": 1.246, "bond_order": 0.37}, {"atoms": "O7–H24", "length_ang": 1.461, "bond_order": 0.23}, {"atoms": "O11–H24", "length_ang": 1.054, "bond_order": 0.6}, {"atoms": "O11–H25", "length_ang": 1.181, "bond_order": 0.45}]}, {"point": "intermediate 2", "what": "an intermediate with the bond whole, and a new group other than water on the metal", "molecules": "ScSiH₁₁O₈F⁺ + 3 H₂O", "free_energy_at_25_C_kJ_per_mol": {"ωB97M-V": -128.0, "PBE0-D3(BJ)": -111.8, "r²SCAN-D4": -119.0, "LC-ωPBE-D3(BJ)": -118.9, "ωB97M-V in C-PCM": -145.5}, "energy_without_thermal_terms_by_ωB97M-V_kJ_per_mol": -215.2, "centre": "Sc6", "centre's_charge": 1.43, "centre's_neighbours": [{"atoms": "Sc6–O5", "group": "OH(Si), which leaves", "length_ang": 2.29, "bond_order": 0.25, "charge": -0.87, "hydrogen_bonds_accepted": 0}, {"atoms": "Sc6–O7", "group": "OH₂", "length_ang": 2.254, "bond_order": 0.29, "charge": -0.72, "hydrogen_bonds_accepted": 0, "angle_from_the_leaving_atom": 82}, {"atoms": "Sc6–O8", "group": "OH₂", "length_ang": 2.177, "bond_order": 0.36, "charge": -0.71, "hydrogen_bonds_accepted": 0, "angle_from_the_leaving_atom": 84}, {"atoms": "Sc6–O9", "group": "OH", "length_ang": 1.994, "bond_order": 0.67, "charge": -0.86, "hydrogen_bonds_accepted": 1, "angle_from_the_leaving_atom": 85}, {"atoms": "Sc6–F10", "group": "F", "length_ang": 1.912, "bond_order": 0.7, "charge": -0.59, "hydrogen_bonds_accepted": 0, "angle_from_the_leaving_atom": 173}, {"atoms": "Sc6–O13", "group": "OH₂", "length_ang": 2.175, "bond_order": 0.36, "charge": -0.72, "hydrogen_bonds_accepted": 0, "angle_from_the_leaving_atom": 87}]}, {"point": "saddle 3", "what": "Between the two ends of its descents, Sc6–O5 breaks.", "unstable_mode_per_cm": "68i", "that_mode_mostly_changes": ["O5–Sc6"], "free_energy_at_25_C_kJ_per_mol": {"ωB97M-V": -106.1, "PBE0-D3(BJ)": -82.9, "r²SCAN-D4": -94.6, "LC-ωPBE-D3(BJ)": -92.7, "ωB97M-V in C-PCM": -128.6}, "energy_without_thermal_terms_by_ωB97M-V_kJ_per_mol": -192.5, "centre": "Sc6", "centre's_charge": 1.43, "centre's_neighbours": [{"atoms": "Sc6–O5", "group": "OH(Si), which leaves", "length_ang": 2.721, "bond_order": 0.12, "charge": -0.88, "hydrogen_bonds_accepted": 0}, {"atoms": "Sc6–O7", "group": "OH₂", "length_ang": 2.212, "bond_order": 0.32, "charge": -0.72, "hydrogen_bonds_accepted": 0, "angle_from_the_leaving_atom": 80}, {"atoms": "Sc6–O8", "group": "OH₂", "length_ang": 2.255, "bond_order": 0.29, "charge": -0.72, "hydrogen_bonds_accepted": 0, "angle_from_the_leaving_atom": 72}, {"atoms": "Sc6–O9", "group": "OH", "length_ang": 1.999, "bond_order": 0.65, "charge": -0.87, "hydrogen_bonds_accepted": 1, "angle_from_the_leaving_atom": 81}, {"atoms": "Sc6–F10", "group": "F", "length_ang": 1.934, "bond_order": 0.66, "charge": -0.61, "hydrogen_bonds_accepted": 0, "angle_from_the_leaving_atom": 141}, {"atoms": "Sc6–O11", "group": "OH₂", "length_ang": 2.255, "bond_order": 0.31, "charge": -0.69, "hydrogen_bonds_accepted": 0, "angle_from_the_leaving_atom": 143}, {"atoms": "Sc6–O13", "group": "OH₂", "length_ang": 2.257, "bond_order": 0.29, "charge": -0.71, "hydrogen_bonds_accepted": 0, "angle_from_the_leaving_atom": 63}]}, {"point": "the products' complex", "molecules": "ScH₉O₅F⁺ + SiH₄O₄ + 2 H₂O", "free_energy_at_25_C_kJ_per_mol": {"ωB97M-V": -132.8, "PBE0-D3(BJ)": -112.8, "r²SCAN-D4": -118.7, "LC-ωPBE-D3(BJ)": -121.0, "ωB97M-V in C-PCM": -145.8}, "energy_without_thermal_terms_by_ωB97M-V_kJ_per_mol": -216.2, "centre": "Sc6", "centre's_charge": 1.44, "centre's_neighbours": [{"atoms": "Sc6–O5", "group": "OH(Si), which leaves", "length_ang": 3.951, "bond_order": 0, "charge": -0.95, "hydrogen_bonds_accepted": 0}, {"atoms": "Sc6–O7", "group": "OH₂", "length_ang": 2.179, "bond_order": 0.36, "charge": -0.72, "hydrogen_bonds_accepted": 0}, {"atoms": "Sc6–O8", "group": "OH₂", "length_ang": 2.228, "bond_order": 0.3, "charge": -0.73, "hydrogen_bonds_accepted": 0}, {"atoms": "Sc6–O9", "group": "OH₂", "length_ang": 2.178, "bond_order": 0.36, "charge": -0.71, "hydrogen_bonds_accepted": 0}, {"atoms": "Sc6–F10", "group": "F", "length_ang": 1.955, "bond_order": 0.59, "charge": -0.58, "hydrogen_bonds_accepted": 1}, {"atoms": "Sc6–O11", "group": "OH₂", "length_ang": 2.248, "bond_order": 0.29, "charge": -0.72, "hydrogen_bonds_accepted": 0}, {"atoms": "Sc6–O13", "group": "OH", "length_ang": 1.986, "bond_order": 0.7, "charge": -0.86, "hydrogen_bonds_accepted": 1}]}], "barrier": {"at_25_C_kJ_per_mol": {"ωB97M-V": 51.7, "PBE0-D3(BJ)": 54.3, "r²SCAN-D4": 49.1, "LC-ωPBE-D3(BJ)": 52.7, "ωB97M-V in C-PCM": 51.2}, "range_over_the_methods_kJ_per_mol": 5.2, "that_range_as_percent_of_ωB97M-V's_barrier": 10, "by_ωB97M-V_it_runs": "from intermediate 1 to saddle 3", "its_parts_by_ωB97M-V_kJ_per_mol": {"energy_in_a_vacuum": 45.3, "the_continuum": 14.3, "zero_point_energy": -8.4, "thermal_enthalpy": -0.6, "minus_T_times_entropy": 1.0}, "the_same_rise_by_the_structures'_B3LYP-D4_kJ_per_mol": 57.2}, "rates": [{"celsius": 25, "barrier_by_ωB97M-V_kJ_per_mol": 51.7, "log10_of_the_rate_per_second_with_1_mol_per_L_of_etchant_with_its_parts_together": {"ωB97M-V": 3.7, "PBE0-D3(BJ)": 3.3, "r²SCAN-D4": 4.2, "LC-ωPBE-D3(BJ)": 3.6, "ωB97M-V in C-PCM": 3.8}}, {"celsius": 80, "barrier_by_ωB97M-V_kJ_per_mol": 51.8, "log10_of_the_rate_per_second_with_1_mol_per_L_of_etchant_with_its_parts_together": {"ωB97M-V": 5.2, "PBE0-D3(BJ)": 4.8, "r²SCAN-D4": 5.6, "LC-ωPBE-D3(BJ)": 5.0, "ωB97M-V in C-PCM": 5.3}}], "net_reaction": {"about": "That bond's reaction with the neutral reagent, between separate molecules in the continuum with no explicit water, each at 1 mol/L but for water, which is pure. Against eight measured equilibria, ωB97M-V's net reactions are 28 kJ/mol (109%) too favourable for the four in which HF replaces a borate's OH, and 6 (47%) off on average for the rest. Against the NBS tables (Wagman et al., J. Phys. Chem. Ref. Data 11, Suppl. 2, 1982), ωB97M-V in SMD hydrates a lone HF 14 kJ/mol (43%) too weakly, and a water 4 kJ/mol (16%) too strongly, which by itself makes the side with HF too high.", "smiles": "F + O[Si](O)(O)[O][Sc]([OH])([OH])<-[OH2] >> O[Si](O)(O)O + [OH][Sc]([OH])(<-[OH2])[F]", "free_energy_at_25_C_kJ_per_mol": {"ωB97M-V": -47.8, "PBE0-D3(BJ)": -45.4, "r²SCAN-D4": -49.4, "LC-ωPBE-D3(BJ)": -49.5, "CCSD(T)": -42.9, "ωB97M-V in C-PCM": -39.5}, "energy_without_thermal_terms_by_ωB97M-V_kJ_per_mol": -34.9}, "other_saddles_or_held_points": {"about": "These are the structures' own B3LYP-D4 energies, with no thermal terms, above the reactants' complex. None is on the paths above.", "list": [{"between": ["the products' complex", "intermediate 1"], "is_a_saddle": true, "energy_kJ_per_mol": 37.2, "changing_bonds_ang": ["O–Sc 2.85"]}]}, "starts_in_the_search": 10783, "series": ["M(OH)₂(H₂O)–OSi(OH)₃, in which what changes is the element M", "Sc(OH)₂(H₂O)–OSi(OH)₃ with each etchant"], "structures_ang": {"the separate cluster": ["O -0.132 0.197 2.012", "Si 0.941 1.092 1.107", "O 0.708 2.700 1.350", "O 2.470 0.918 1.681", "O 0.716 0.595 -0.393", "Sc -0.360 -0.673 -1.479", "O 0.755 -2.048 -2.282", "O -1.607 0.225 -2.665", "O -1.371 -1.436 0.277", "H -0.171 0.307 2.974", "H -0.132 3.085 1.061", "H 2.876 0.041 1.634", "H 0.630 -2.492 -3.133", "H -1.900 -0.051 -3.544", "H -2.337 -1.528 0.316", "H -1.086 -0.931 1.083"], "the reactants' complex": ["O -2.639 -0.430 3.192", "Si -1.183 0.010 2.567", "O -1.215 1.671 2.524", "O -0.023 -0.566 3.558", "O -0.953 -0.417 1.034", "Sc -0.006 0.150 -0.575", "O 0.686 -1.822 -1.046", "O -1.715 -0.029 -1.896", "O 0.974 1.016 -2.351", "F 2.242 -0.925 2.401", "O -0.905 0.874 -4.310", "O 1.721 -3.049 1.002", "O 1.884 0.497 0.393", "O -0.557 2.202 -0.037", "H -2.745 -1.340 3.506", "H -1.290 2.182 3.343", "H 0.883 -0.707 3.152", "H 1.260 -1.958 -1.816", "H -2.607 0.200 -1.593", "H 1.903 0.840 -2.563", "H 0.467 1.023 -3.199", "H -1.621 0.286 -2.831", "H -0.829 0.247 -5.048", "H 1.085 -2.353 -0.277", "H -1.268 1.688 -4.696", "H 1.069 -3.585 1.477", "H 1.933 -2.284 1.607", "H 2.079 -0.059 1.233", "H 2.143 1.411 0.586", "H -0.789 2.274 0.922", "H 0.018 2.952 -0.257"], "saddle 1": ["O -0.886 0.368 -2.834", "Si -1.998 -0.012 -1.691", "O -2.363 -1.629 -1.692", "O -3.415 0.728 -2.080", "O -1.443 0.321 -0.224", "Sc 0.136 0.430 0.913", "O -0.688 -1.148 2.181", "O 0.554 2.463 0.139", "O 1.105 -1.292 -0.038", "F 1.375 0.807 -1.602", "O -0.967 -3.011 0.222", "O 3.716 0.829 -0.401", "O -0.543 1.576 2.637", "O 2.168 0.620 1.730", "H 0.026 0.538 -2.471", "H -2.715 -2.036 -2.497", "H -3.383 1.662 -2.336", "H -0.218 -1.431 2.983", "H 0.928 2.162 -0.731", "H 1.357 -0.982 -0.930", "H 0.506 -2.073 -0.126", "H -0.224 3.006 -0.069", "H -1.564 -2.663 -0.483", "H -0.886 -1.964 1.654", "H -1.055 -3.976 0.214", "H 2.914 0.802 -0.985", "H 4.227 0.035 -0.623", "H -0.572 2.547 2.619", "H -1.289 1.280 3.184", "H 2.866 0.676 1.009", "H 2.332 1.367 2.328"], "intermediate 1": ["O 0.385 -2.931 1.087", "Si -0.546 -2.149 -0.045", "O -1.813 -1.393 0.695", "O -1.322 -3.218 -1.019", "O 0.439 -1.148 -0.798", "Sc 1.013 0.672 -1.292", "O 1.500 2.823 -1.661", "O -0.416 1.686 0.110", "O -0.656 0.806 -2.720", "F 2.321 0.302 -2.656", "O -2.743 0.606 -1.035", "O -0.619 0.371 2.469", "O 2.405 0.729 0.375", "O 1.793 -0.932 2.380", "H -0.038 -3.601 1.647", "H -1.546 -0.779 1.420", "H -0.796 -3.722 -1.658", "H 0.916 3.539 -1.366", "H -1.340 1.602 -0.206", "H -0.716 1.582 -3.300", "H -1.536 0.718 -2.269", "H -0.437 1.303 1.024", "H -3.696 0.704 -1.176", "H 1.926 3.130 -2.477", "H -2.619 -0.171 -0.444", "H -0.962 0.748 3.293", "H 0.258 -0.028 2.679", "H 2.237 0.127 1.153", "H 2.726 1.574 0.727", "H 1.436 -1.773 2.011", "H 2.448 -1.175 3.051"], "saddle 2": ["O -1.857 1.606 -2.053", "Si -1.233 1.282 -0.574", "O -1.032 2.699 0.200", "O -2.351 0.316 0.184", "O 0.110 0.380 -0.636", "Sc 1.078 -1.266 0.443", "O 2.545 -1.245 -0.950", "O -0.784 -1.324 1.691", "O -0.050 -2.700 -0.752", "F 1.857 -2.555 1.643", "O 1.764 0.614 -2.375", "O -2.649 -2.237 -0.970", "O 1.883 0.282 1.748", "O 0.758 2.678 2.243", "H -1.496 2.344 -2.567", "H -0.404 2.732 0.963", "H -3.187 0.709 0.482", "H 3.468 -1.472 -0.767", "H -0.696 -1.112 2.633", "H -1.035 -2.561 -0.883", "H 0.318 -2.929 -1.619", "H -2.695 -1.323 -0.616", "H 1.433 0.304 -3.234", "H 2.276 -0.190 -1.924", "H 0.881 0.589 -1.592", "H -1.523 -0.773 1.345", "H -2.964 -2.172 -1.885", "H 1.473 1.168 1.930", "H 2.359 0.023 2.552", "H 1.395 3.411 2.215", "H 0.357 2.722 3.127"], "intermediate 2": ["O -1.629 1.477 -1.464", "Si -0.500 1.869 -0.367", "O 0.468 3.054 -0.924", "O -1.065 2.370 1.088", "O 0.298 0.462 -0.031", "Sc -0.345 -1.727 -0.230", "O 1.758 -2.102 0.488", "O -0.789 -1.567 1.895", "O -2.062 -0.962 -0.894", "F -0.739 -3.598 -0.230", "O -0.227 0.405 -3.695", "O -0.207 0.719 3.162", "O 0.509 -1.687 -2.230", "O 2.140 0.272 1.832", "H -1.973 0.520 -1.318", "H 0.813 3.005 -1.829", "H -1.484 3.238 1.190", "H -0.590 1.419 2.588", "H -0.597 -0.740 2.418", "H 1.071 0.508 0.609", "H -2.800 -1.486 -1.235", "H -0.599 -2.319 2.477", "H -0.823 0.888 -3.084", "H 2.447 -2.322 -0.159", "H -0.772 0.186 -4.466", "H 2.118 -1.368 1.038", "H -0.525 0.890 4.061", "H 0.253 -0.921 -2.826", "H 1.459 -1.836 -2.352", "H 1.502 0.475 2.555", "H 2.888 0.879 1.934"], "saddle 3": ["O -2.087 1.395 -1.432", "Si -0.786 2.114 -0.795", "O -0.341 3.404 -1.702", "O -1.003 2.723 0.719", "O 0.367 0.956 -0.662", "Sc -0.059 -1.731 -0.632", "O 1.833 -1.640 0.510", "O -0.849 -0.861 1.292", "O -1.800 -1.163 -1.435", "F 0.325 -3.329 -1.651", "O -0.818 -3.424 0.651", "O 0.128 1.242 2.715", "O 1.185 -0.913 -2.328", "O 2.306 0.909 1.184", "H -2.055 0.375 -1.458", "H -0.376 3.325 -2.667", "H -1.441 3.580 0.834", "H -0.334 1.929 2.182", "H -1.807 -0.716 1.314", "H 1.144 1.084 -0.059", "H -2.081 -1.563 -2.271", "H -0.454 -0.138 1.842", "H -1.070 -4.249 0.208", "H 2.602 -2.091 0.128", "H -1.458 -3.276 1.364", "H 2.148 -0.744 0.799", "H -0.117 1.388 3.640", "H 0.948 -1.187 -3.228", "H 1.116 0.057 -2.294", "H 1.716 1.121 1.946", "H 3.119 1.424 1.287"], "the products' complex": ["O 2.056 -3.992 2.743", "Si 1.406 -2.697 1.991", "O 2.498 -1.936 0.994", "O 0.893 -1.634 3.125", "O 0.238 -3.269 1.032", "Sc -0.666 0.399 -0.124", "O 1.413 -0.014 -0.631", "O -0.988 0.508 -2.326", "O -2.667 1.231 0.094", "F -0.178 0.390 1.769", "O -0.101 2.564 -0.335", "O 1.358 -0.435 -3.337", "O -1.278 -1.490 -0.125", "O -2.348 3.883 0.499", "H 2.733 -3.855 3.423", "H 3.282 -1.535 1.401", "H 0.493 -0.811 2.755", "H 1.865 -0.710 -0.094", "H -0.216 0.194 -2.860", "H -2.745 2.196 0.303", "H -3.340 0.760 0.609", "H -1.247 1.365 -2.699", "H 0.754 2.845 0.029", "H 1.574 -0.226 -1.581", "H -0.774 3.213 -0.018", "H 1.386 -1.338 -3.693", "H 1.895 0.099 -3.945", "H -0.370 -2.605 0.566", "H -1.727 -1.875 -0.892", "H -2.405 4.245 1.398", "H -2.795 4.529 -0.071"]}, "run_times": ["search by a learned potential (OrbMol-v2) plus a model of solvation (31 atoms): 737 s on 32 vCPUs (AMD EPYC).", "convergence of saddles, with the descents to their ends, by B3LYP-D4 in C-PCM water, in PySCF, 6 runs (31 atoms): 767 to 1,137 s each on 16 vCPUs (AMD EPYC, Intel Xeon).", "relaxation of the lowest candidates by B3LYP-D4 in C-PCM water, in PySCF, 4 runs (31 atoms): 599 to 889 s each on 16 vCPUs (AMD EPYC, Intel Xeon).", "search by a learned potential (OrbMol-v2) plus a model of solvation, 5 runs (15 to 31 atoms): 188 to 2,148 s each on 16 vCPUs (AMD EPYC, Intel Xeon).", "vibrations by B3LYP-D4 in C-PCM water, in PySCF, 9 runs (31 atoms): 685 to 1,103 s each on 32 vCPUs (AMD EPYC, Intel Xeon).", "def2-TZVPD single points in PySCF, in four functionals in SMD water, and in ωB97M-V also in C-PCM and a vacuum, 10 runs (31 atoms): 681 to 1,539 s each on 8 vCPUs (AMD EPYC, Intel Xeon).", "relaxation of the lowest candidates by B3LYP-D4 in C-PCM water, in PySCF (16 atoms): 270 s on 8 vCPUs (Intel Xeon).", "vibrations by B3LYP-D4 in C-PCM water, in PySCF (16 atoms): 265 s on 16 vCPUs (Intel Xeon).", "relaxation of the lowest candidates by B3LYP-D4 in C-PCM water, in PySCF, 8 runs (2 to 15 atoms): 12 to 165 s each on 4 vCPUs (AMD EPYC, Intel Xeon).", "vibrations by B3LYP-D4 in C-PCM water, in PySCF, 4 runs (2 to 15 atoms): 7 to 311 s each on 4 vCPUs (AMD EPYC).", "search by a learned potential (OrbMol-v2) plus a model of solvation, 3 runs (2 to 9 atoms): 11 to 259 s each on 4 vCPUs (AMD EPYC).", "def2-TZVPD single points in PySCF, in four functionals in SMD water, and in ωB97M-V also in C-PCM and a vacuum, 5 runs (2 to 16 atoms): 11 to 438 s each on 4 vCPUs (AMD EPYC, Intel Xeon)."]}